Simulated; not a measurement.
{"material": "amorphous Al₇₀Mg₃₀ oxynitride with 9% N", "family": "amorphous high-κ oxides", "design": {"base": "Al", "second": "Mg", "second_percent": 30, "third": null, "third_percent": 0, "fourth": null, "fourth_percent": 0, "nitrogen": 9}, "nominal_atomic_percent": {"Al": 30.54, "Mg": 13.09, "N": 5.07, "O": 51.29}, "method": "One cell of this glass, which learned potentials quenched from the melt and DFT then relaxed. One cell's values scatter about the glass's. Springs kept the hot anions from pairing. So fast a quench leaves more disorder than a real glass has, and the composition may really crystallise or unmix. VASP then calculated the cells in r²SCAN+rVV10 at one k-point, without spin. A cell counts as relaxed if no force is over 0.15 eV/Å. A learned potential proposes how the ions follow a strain or a field, and directions in which it slides are pinned. That can leave one cell's modulus a fifth too high. The moduli are Voigt's averages, an upper bound. Neighbours are counted within 1.32 times the cation's usual distance to its three nearest anions, and their means are over the cations. The mean bond length averages each kind of bond's median. The formation energy is from the elements' crystals and molecules, whose runs had their own cutoff and k-meshes, with no correction. The electrons' responses are plain r²SCAN's. The spectrum is of independent electrons on a finer mesh, with the empty bands raised by HSE06's shift. Tauc's line is fitted where α is 30,000 to 200,000 per cm, and no gap is given where it ends well below the cells' lowest transitions. The index is at 633 nm, from ε∞ in a finite field, with that spectrum's dispersion.", "check_against_measurements": {"summary": "Against measurements on dense films and bulk glasses of oxides and oxynitrides, this method's mean error, and its root-mean-square error in a change, were: density 1% low and 5% (45 cases); Young's modulus 18% low and 21% (29 cases); index 1% high and 3% (34 cases); dielectric constant κ 3% low and 37% (76 cases); Tauc gap 13% low and 23% (31 cases, and 1 with no value). Over amorphous materials of all sorts, they were 1% high and 2% for 50 bond lengths, and 1% high and 13% for 53 coordination numbers. No formation energy or thermal conductivity was compared.", "properties": {"density": {"bar": "met", "least_change_taken_as_resolved": "12%"}, "Young's modulus": {"bar": "missed, with an error in a change of 21% (23% among films), against a bar of 11% and 64% for predicting no change", "least_change_taken_as_resolved": "26%"}, "refractive index": {"bar": "missed, with an error in a change of 4.1% among films, against a bar of 3.5% and 19% for predicting no change", "least_change_taken_as_resolved": "7%"}, "dielectric constant κ": {"bar": "missed, with an error in a change of 37% (45% among films), against a bar of 15% and 90% for predicting no change", "least_change_taken_as_resolved": "57%"}, "Tauc gap": {"bar": "missed, with an error in a change of 23%, against a bar of 9% and 39% for predicting no change", "least_change_taken_as_resolved": "26%"}, "mean bond length": {"bar": "missed, with an error in a change of 2.7% among films, against a bar of 2% and 22% for predicting no change", "least_change_taken_as_resolved": "4%"}, "mean coordination number": {"bar": "missed, with an error in a change of 13% (15% among films), against a bar of 10% and 69% for predicting no change", "least_change_taken_as_resolved": "17%"}}}, "atoms_in_the_cell": {"Al": 31, "Mg": 13, "N": 5, "O": 52}, "density_g_per_cm3": 3.038, "youngs_modulus_gpa": 138.651, "mean_coordination": 4.477, "mean_bond_length_angstrom": 1.873, "formation_energy_ev_per_atom": -2.97, "static_dielectric_constant": 9.34, "refractive_index": 1.707, "tauc_gap_ev": 4.586, "bulk_modulus_gpa": 113.673, "shear_modulus_gpa": 53.463, "electronic_dielectric_constant": 2.857, "hse06_gap_between_levels_at_gamma_ev": 4.434, "failures": [], "structure_from_the_learned_potential": {"cubic_cell_side_angstrom": 10.415, "positions_angstrom": {"Al": [[1.748, 3.959, 1.265], [0.093, 7.482, 3.27], [5.331, 1.83, 0.311], [4.27, 0.08, 5.775], [4.343, 9.893, 8.458], [3.758, 4.262, 9.611], [7.318, 7.391, 7.42], [5.916, 0.128, 2.899], [10.348, 6.637, 8.134], [6.262, 7.79, 1.74], [6.199, 4.757, 1.165], [3.965, 9.476, 0.642], [7.942, 6.893, 4.512], [7.693, 10.138, 0.497], [2.552, 5.416, 7.052], [7.069, 10.24, 6.302], [2.575, 5.719, 3.796], [0.068, 2.428, 3.079], [5.911, 2.222, 5.184], [9.455, 4.871, 1.286], [10.214, 0.523, 9.293], [1.657, 0.645, 6.923], [1.398, 0.492, 4.254], [8.026, 3.964, 3.722], [8.95, 1.85, 5.893], [2.468, 1.523, 9.706], [4.853, 6.87, 9.673], [1.169, 10.015, 1.612], [5.309, 4.665, 4.248], [7.781, 2.066, 8.743], [9.782, 9.23, 6.33]], "Mg": [[1.864, 6.828, 0.445], [7.944, 4.52, 6.59], [3.308, 2.961, 5.948], [0.262, 4.203, 5.717], [3.297, 8.663, 3.188], [9.0, 9.884, 3.437], [9.366, 7.974, 0.562], [7.453, 5.323, 9.217], [5.463, 3.583, 7.573], [3.457, 1.87, 3.12], [2.14, 8.328, 6.161], [0.223, 3.418, 8.633], [4.783, 7.352, 5.595]], "N": [[5.313, 3.674, 10.368], [5.888, 0.408, 4.742], [5.02, 9.101, 2.09], [4.053, 0.649, 9.939], [2.634, 1.218, 5.369]], "O": [[0.008, 2.379, 4.822], [0.183, 7.026, 9.808], [0.03, 0.115, 7.569], [4.284, 6.045, 4.1], [5.114, 1.508, 2.039], [3.605, 4.161, 7.781], [6.877, 1.112, 10.045], [1.18, 0.596, 0.083], [1.71, 1.975, 8.177], [0.09, 0.705, 2.88], [6.137, 6.613, 8.514], [2.401, 8.687, 1.067], [6.071, 4.327, 5.809], [2.45, 0.067, 2.844], [2.164, 4.7, 5.322], [8.686, 5.227, 4.796], [9.899, 6.3, 2.145], [7.651, 1.3, 7.159], [8.608, 6.162, 7.821], [7.376, 8.378, 0.499], [1.731, 7.271, 3.899], [5.521, 6.391, 0.862], [8.755, 0.102, 5.323], [0.86, 9.703, 5.358], [8.095, 8.922, 7.127], [4.915, 1.97, 6.665], [7.09, 7.141, 3.076], [0.33, 7.82, 6.954], [6.734, 7.07, 5.797], [9.472, 3.285, 6.909], [4.501, 3.104, 4.258], [3.322, 6.897, 6.816], [7.874, 4.991, 0.602], [3.765, 8.922, 5.047], [6.494, 4.416, 2.921], [7.578, 0.073, 2.235], [2.343, 5.408, 2.038], [4.462, 8.545, 9.603], [9.402, 2.068, 9.372], [3.331, 5.961, 9.741], [2.634, 3.16, 10.39], [9.259, 3.558, 2.53], [2.902, 9.908, 7.454], [10.351, 8.816, 2.121], [9.249, 9.845, 10.194], [0.327, 4.268, 0.284], [0.897, 5.162, 7.665], [1.7, 2.845, 2.598], [7.215, 3.674, 8.302], [9.312, 8.014, 4.494], [7.675, 2.613, 4.775], [5.487, 9.739, 7.135]]}}, "structure_relaxed_by_dft": {"cubic_cell_side_angstrom": 10.394, "positions_angstrom": {"Al": [[1.75, 3.954, 1.263], [0.098, 7.464, 3.276], [5.318, 1.838, 0.313], [4.245, 0.082, 5.774], [4.343, 9.87, 8.44], [3.742, 4.257, 9.591], [7.293, 7.376, 7.41], [5.901, 0.137, 2.896], [10.327, 6.621, 8.117], [6.244, 7.776, 1.74], [6.18, 4.759, 1.171], [3.951, 9.465, 0.643], [7.934, 6.874, 4.509], [7.673, 10.114, 0.489], [2.536, 5.411, 7.041], [7.05, 10.212, 6.28], [2.579, 5.715, 3.794], [0.05, 2.419, 3.044], [5.909, 2.22, 5.195], [9.439, 4.863, 1.278], [10.197, 0.512, 9.27], [1.65, 0.645, 6.88], [1.376, 0.532, 4.235], [8.002, 3.954, 3.715], [8.937, 1.827, 5.875], [2.466, 1.521, 9.67], [4.827, 6.856, 9.654], [1.153, 9.998, 1.602], [5.304, 4.661, 4.257], [7.772, 2.054, 8.724], [9.761, 9.203, 6.305]], "Mg": [[1.851, 6.82, 0.447], [7.947, 4.503, 6.589], [3.304, 2.952, 5.966], [0.26, 4.179, 5.688], [3.284, 8.66, 3.177], [8.982, 9.859, 3.418], [9.334, 7.953, 0.564], [7.435, 5.314, 9.202], [5.463, 3.578, 7.571], [3.45, 1.863, 3.15], [2.129, 8.306, 6.116], [0.225, 3.41, 8.614], [4.772, 7.357, 5.603]], "N": [[5.304, 3.68, 10.339], [5.871, 0.408, 4.741], [5.009, 9.089, 2.087], [4.055, 0.654, 9.91], [2.644, 1.223, 5.338]], "O": [[0.022, 2.33, 4.792], [0.168, 7.001, 9.797], [0.03, 0.115, 7.546], [4.282, 6.042, 4.108], [5.092, 1.514, 2.04], [3.596, 4.158, 7.762], [6.864, 1.115, 10.026], [1.186, 0.587, 0.067], [1.711, 1.98, 8.138], [0.075, 0.703, 2.834], [6.111, 6.59, 8.494], [2.387, 8.668, 1.069], [6.08, 4.297, 5.805], [2.433, 0.08, 2.832], [2.155, 4.699, 5.309], [8.684, 5.21, 4.789], [9.905, 6.264, 2.164], [7.634, 1.293, 7.14], [8.588, 6.15, 7.808], [7.352, 8.356, 0.49], [1.73, 7.262, 3.915], [5.493, 6.384, 0.866], [8.732, 0.09, 5.299], [0.861, 9.706, 5.344], [8.082, 8.896, 7.104], [4.907, 1.959, 6.677], [7.099, 7.131, 3.064], [0.34, 7.802, 6.935], [6.72, 7.037, 5.786], [9.465, 3.262, 6.885], [4.499, 3.104, 4.268], [3.307, 6.893, 6.81], [7.856, 5.007, 0.61], [3.754, 8.906, 5.029], [6.477, 4.409, 2.921], [7.559, 0.071, 2.225], [2.348, 5.403, 2.039], [4.435, 8.527, 9.585], [9.391, 2.059, 9.358], [3.304, 5.948, 9.726], [2.629, 3.147, 10.369], [9.224, 3.551, 2.516], [2.913, 9.906, 7.414], [10.323, 8.788, 2.123], [9.233, 9.818, 10.175], [0.328, 4.253, 0.277], [0.886, 5.144, 7.649], [1.689, 2.841, 2.595], [7.222, 3.668, 8.287], [9.3, 7.998, 4.505], [7.67, 2.598, 4.76], [5.487, 9.687, 7.12]]}}, "run_times": ["melt and quench on the learned potential PET-MAD-S 1.6 (with VASP's single points, to correct its pressure), 6 runs (96 to 101 atoms): 2,847 to 3,233 s each on 4 vCPUs (Intel Xeon).", "r²SCAN+rVV10 relaxation in VASP, 6 runs (96 to 101 atoms): 191 to 394 s each on 16 vCPUs (AMD EPYC, Intel Xeon).", "r²SCAN response to a field in VASP, 4 runs (96 to 101 atoms): 469 to 969 s each on 16 vCPUs (AMD EPYC).", "r²SCAN+rVV10 force constants in VASP, 4 runs (96 to 101 atoms): 350 to 807 s each on 16 vCPUs (AMD EPYC).", "r²SCAN+rVV10 elastic constants in VASP, 6 runs (96 to 101 atoms): 517 to 933 s each on 16 vCPUs (AMD EPYC, Intel Xeon).", "HSE06 levels in VASP, 4 runs (96 to 101 atoms): 77 to 147 s each on 16 vCPUs (AMD EPYC, Intel Xeon).", "r²SCAN optical spectrum in VASP, 4 runs (96 to 101 atoms): 328 to 590 s each on 16 vCPUs (AMD EPYC, Intel Xeon)."]}